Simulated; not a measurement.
{"formula": "NbMn6Ge6", "space_group": "P6/mmm", "property": "relaxed structure and formation energy", "method": {"name": "r²SCAN", "program": "dft", "known_error": "On magnetic metals in our tests, it missed measured formation enthalpies by 0.08 eV per atom and volumes by 2% on average. Its competing phases and elements may have used any of our builds. Put on one zero, their energies agreed within 0.13 meV per atom in nine of ten, but about one magnetic run in fifty ended in another state."}, "notes": ["A learned potential took the relaxation's first steps, and DFT finished it. No distortion of lower symmetry was looked for, except any that an order of spins or orbitals brings, so the crystal may be unstable against one.", "The hull is built from a list of measured and predicted phases of these elements, in the same method. Most of those were relaxed by a learned potential and then loosely by DFT, which in a few left the potential's cell as it was.", "In our tests the cohesive energies of 22 transition metals missed by 0.4 eV per atom on average, and a compound carries its elements' errors in proportion.", "The states at the Fermi level are averaged over about 0.1 eV.", "A label such as Ge1 counts that element's sites, in the structure's order.", "The formation energy is relative to bcc Nb, antiferromagnetic δ-Mn (lower in r²SCAN than its usual form) and diamond Ge.", "Our list of phases has no other structure of this formula, so none was compared.", "r²SCAN can give a metal moments that are too large, or that the real one lacks, and can choose the wrong order."], "caution": "Some of these results are doubtful; see the notes after them.", "values": {"formation_energy_eV_per_atom": -0.188, "energy_above_hull_meV_per_atom": 30, "cohesive_energy_eV_per_atom": 3.96, "band_gap_eV": 0.0, "states_at_fermi_level_per_eV_per_atom": 0.24, "unenhanced_sommerfeld_coefficient_mJ_per_K2_per_mol_of_atoms": 0.57, "density_g_per_cm3": 7.88, "volume_Å3_per_atom": 13.91, "magnetic_order": "antiferromagnetic", "kind_of_order_is_decided_in_this_method": false, "net_moment_μB_per_formula_unit": 0.0, "dimensions_of_bonding": 3, "is_polar": false, "nearest_neighbours_Å": {"Mn–Ge": 2.51, "Nb–Ge": 2.66}, "neighbours": {"Nb": "8 Ge (2 at 2.66 and 6 at 2.92 Å) and 12 Mn at 3.25 Å", "Mn": "6 Ge (4 at 2.51 and 2 at 2.60 Å), 4 Mn at 2.53 Å and 2 Nb at 3.25 Å [distorted icosahedron]", "Ge1": "6 Mn at 2.51 Å, 3 Nb at 2.92 Å and 3 Ge at 2.92 Å", "Ge2": "6 Mn at 2.51 Å and 3 Ge at 2.92 Å", "Ge3": "6 Mn at 2.60 Å, 1 Nb at 2.66 Å and 1 Ge at 2.84 Å"}, "lowest_mixture_of_other_formulas": [{"formula": "Mn5Ge3", "space_group": "P6_3/mcm", "share_of_atoms": 0.615, "formation_energy_eV_per_atom": -0.193, "structure_is_from": "the Materials Project"}, {"formula": "NbMnGe", "space_group": "P-62m", "share_of_atoms": 0.231, "formation_energy_eV_per_atom": -0.433, "structure_is_from": "the Materials Project"}, {"formula": "Ge", "share_of_atoms": 0.154}], "energy_above_that_mixture_meV_per_atom": 30}, "structure": {"cell": {"a": 5.057, "c": 8.164}, "sites": [["Nb", "1a", 0, 0, 0], ["Mn", "6i", 0.5, 0, 0.25], ["Ge", "2c", "1/3", "2/3", 0], ["Ge", "2d", "1/3", "2/3", 0.5], ["Ge", "2e", 0, 0, 0.3261]], "relaxed_in": "r²SCAN", "before_relaxation": {"source": "a calculated one, made by putting other elements into a structure from the Materials Project or the Crystallography Open Database and relaxing it with the learned potential PET-OMat", "space_group": "P6/mmm", "cell": {"a": 5.092, "c": 8.115}, "sites": [["Nb", "1a", 0, 0, 0], ["Mn", "6i", 0.5, 0, 0.2495], ["Ge", "2c", "1/3", "2/3", 0], ["Ge", "2d", "1/3", "2/3", 0.5], ["Ge", "2e", 0, 0, 0.3327]]}}, "notes_on_the_results": {"notes": ["The relaxed crystal is itself among the listed phases, one built by analogy.", "The magnetic order is undecided, since the lowest states are too close to rank with confidence."]}, "run_times": {"relaxation_and_ground_state": ["r²SCAN single point, 14 runs: from 6 s (13 atoms, 245 k-points, light settings) to 99 s (13 atoms, 196 k-points, spin-polarised, light settings) on 4 vCPUs, summing to 9.1 min.", "r²SCAN single point, 13 runs (spin-polarised): from 8 s (13 atoms, 600 k-points) to 30 s (26 atoms, 144 k-points, light settings) on 16 vCPUs (AMD EPYC), summing to 3.6 min.", "r²SCAN relaxation, 4 runs (spin-polarised): from 11 s (13 atoms, 320 k-points, 6 steps) to 80 s (26 atoms, 120 k-points, 7 steps) on 16 vCPUs, summing to 2.8 min.", "r²SCAN single point with band energies (26 atoms, 300 k-points, bands at 78 k-points, spin-polarised): 4 s on one H100 GPU.", "Together these used 2.3 vCPU-hours and 4 s of an H100."]}}